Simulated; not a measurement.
{"material": "amorphous SiO₂/largely crystalline HfO₂ with an oxide layer of Rb", "family": "dipole layers between amorphous silica and largely crystalline hafnia", "design": {"dopant": "Rb", "codopant": null, "share": 50}, "added_cations_1e14_per_cm2": {"Rb": 7.26}, "method": "Learned potentials made this structure. NEP89 quenched the two films, and PET-MAD relaxed them, and then, with every mass set to 25 u, melted the middle of the stack at 5000 K, held it at 3200 K for 4.5 ps, cooled it to 1400 K in 9 ps and then to 100 K, and relaxed it. r²SCAN at 500 eV (PAW, Γ point, dipole correction) then relaxed it for up to 12 steps, towards 0.12 eV/Å. Atoms tagged 0 stayed where the potentials put them, and those tagged 2 moved as one body. The undoped stacks' and crystalline oxides' values were calculated beforehand in the DFT code, with the same PAW files. A threshold shift is the vacuum step of a blank, which is the same stack with a layer of HfO₂, less this stack's.", "check_against_measurements": "This method missed its check: for six elements, differences between mean shifts were 0.32 V off, where 0.25 was allowed and predicting no change gives 0.44. That supports a large change's direction, and not its size. The other quantities are unchecked. No measured shift was compared for Rb.", "limits": "There is no silicon channel, gate metal or fixed charge, and the layer was put at the interface by hand. The potentials have no explicit long-range electrostatics. PET-MAD's energies favour large dipoles more than r²SCAN's do, so it probably exaggerates differences between layers. The slab's free faces can set its gap. The melt's height is fixed by an assumed volume for each oxide, which the added thickness mostly repeats.", "note": "This is one small glass. Its step scatters from glass to glass by 0.6 to 1.2 V, depending on the layer, so only the mean of many is a prediction. A state's shares are as the DFT code divides it among the atoms, and another division would give other shares.", "zero_of_the_shifts": "The blank only adds HfO₂ to HfO₂, which should shift nothing, yet its vacuum step lies 0.26 ± 0.05 V from that of the stack with no layer, for an unknown cause. So the zero of these shifts is unsure by about that much, and those from the blank were mostly more negative than the measured ones.", "threshold_shift_of_all_cells_V": {"mean": -2.166, "standard_error": 0.126, "cells": 112, "mean_from_the_stack_with_no_layer": -1.906}, "left_out_of_the_mean_because": "the gap was under 0.2 eV", "r2SCAN": {"vacuum_step_hafnia_less_silica_eV": 3.746, "slab_gap_eV": 0.045, "highest_filled_state_shares": {"Si": 0.01, "O": 0.93, "Hf": 0.04, "Rb": 0.02}, "lowest_empty_state_shares": {"Si": 0.33, "O": 0.64, "Hf": 0.0, "Rb": 0.03}, "threshold_shift_V": -5.372, "largest_force_left_eV_per_angstrom": 0.107, "dopants": {"Rb": {"effective_coordination_number": 4.28, "oxygen_bond_angstrom": 2.778, "share_of_its_oxygens_on_Si": 0.44, "share_of_its_oxygens_on_Hf": 0.56}}, "Si_O_Si_bridges": 47, "oxygens_on_one_Si": 2, "O_O_bonds": 0}, "structure_from_the_learned_potentials": {"cell_angstrom": [10.5, 10.5, 30.0], "elements": "Si Si O O Si O O Si O Si Si Si O O O O Si Si O O O O Si O O O O O Si O Si O O O O O Si O Si O Si O O O O O O O O O Si O Si Si Si Si O Si O O O O O Si Si O O O O O O Si O O O O O O Hf O O O O O Hf O O Hf O Hf O O Hf O O O Hf Hf O Hf Hf O O Hf O O O O Hf Hf O Hf Hf Hf O O O O Hf O O O O O O O Hf O Hf Hf O O Hf O O O O Hf Hf Hf O Hf O O O Rb Rb O Rb Rb Rb O Rb O Rb Rb", "tags": "100111101110010111010010101001011010100111000111111010001110000100111010112212212112222221111121121222211212222121211112221111112122212121211122111111111111", "positions_angstrom": [[7.832, 2.052, 11.571], [10.06, 7.42, 6.548], [2.42, 7.739, 7.687], [3.338, 8.123, 10.061], [0.695, 9.482, 11.98], [0.605, 3.622, 9.551], [6.519, 5.777, 10.442], [6.4, 3.985, 7.095], [6.997, 3.272, 10.871], [1.666, 1.949, 12.08], [7.217, 0.522, 14.022], [7.18, 6.887, 6.242], [9.618, 8.591, 7.6], [5.7, 0.326, 13.386], [2.889, 2.609, 8.611], [0.831, 9.687, 10.348], [10.093, 3.449, 10.764], [7.469, 4.539, 9.95], [6.654, 5.325, 6.152], [0.529, 3.166, 12.077], [2.307, 5.9, 5.891], [6.117, 7.909, 5.511], [4.324, 3.455, 11.764], [0.992, 3.598, 7.085], [4.058, 4.134, 10.301], [8.722, 7.001, 5.682], [7.143, 7.152, 12.523], [6.251, 1.048, 8.658], [8.091, 9.01, 7.965], [1.861, 8.269, 12.263], [3.432, 8.661, 8.537], [2.174, 1.36, 10.649], [3.655, 9.886, 12.267], [0.709, 1.144, 8.532], [9.236, 2.095, 10.748], [4.889, 4.062, 7.664], [5.888, 6.24, 11.922], [2.571, 5.163, 8.365], [4.986, 8.916, 6.136], [7.888, 9.59, 13.583], [1.671, 0.287, 9.514], [9.188, 7.276, 14.227], [0.806, 8.001, 5.644], [0.138, 6.085, 7.309], [6.625, 2.439, 6.513], [7.885, 1.871, 13.166], [7.265, 0.645, 11.135], [5.195, 4.732, 12.469], [1.003, 0.494, 12.676], [9.044, 4.711, 10.531], [3.432, 8.374, 11.67], [2.778, 10.134, 8.529], [8.461, 8.136, 13.158], [1.266, 2.675, 8.42], [3.678, 4.028, 8.731], [6.469, 0.862, 7.034], [4.546, 7.234, 12.074], [4.959, 0.337, 11.965], [7.256, 0.864, 15.53], [7.447, 4.266, 8.294], [7.717, 10.283, 6.978], [4.834, 8.659, 7.743], [3.55, 8.438, 5.45], [6.619, 0.001, 9.839], [1.484, 5.181, 7.139], [7.299, 7.582, 7.728], [4.897, 1.926, 11.572], [7.729, 9.393, 9.466], [9.762, 8.737, 12.148], [5.354, 0.035, 6.109], [5.288, 9.97, 10.567], [2.321, 7.546, 6.072], [7.904, 9.704, 18.876], [7.577, 6.1, 19.0], [3.697, 4.352, 24.499], [6.142, 7.847, 24.547], [7.859, 0.849, 20.953], [6.462, 6.095, 22.735], [7.578, 0.847, 23.015], [2.6, 2.701, 18.871], [3.741, 6.092, 22.539], [2.606, 9.585, 18.88], [2.586, 5.997, 18.894], [8.995, 9.594, 22.538], [7.579, 4.346, 23.021], [8.949, 7.847, 24.496], [3.696, 0.848, 24.49], [2.33, 7.844, 23.017], [6.137, 0.842, 24.54], [1.227, 4.353, 19.344], [5.36, 2.379, 18.867], [10.357, 4.368, 20.801], [9.311, 9.538, 20.378], [10.338, 7.75, 20.479], [8.943, 0.849, 24.491], [5.02, 7.651, 20.08], [1.287, 7.838, 18.824], [10.243, 6.094, 24.124], [0.091, 9.542, 18.768], [2.33, 4.346, 23.021], [4.995, 9.592, 24.118], [6.46, 2.597, 22.733], [1.215, 9.595, 22.737], [6.639, 4.136, 18.969], [1.473, 7.756, 16.908], [6.141, 4.342, 24.55], [5.127, 0.829, 20.834], [8.989, 2.6, 22.539], [4.992, 6.093, 24.126], [2.327, 0.847, 23.019], [3.74, 2.603, 22.54], [9.118, 6.103, 20.37], [7.582, 7.844, 23.02], [3.926, 2.557, 20.361], [1.211, 6.094, 22.73], [1.182, 0.886, 16.952], [6.242, 7.719, 17.073], [7.842, 7.897, 20.877], [9.263, 2.587, 20.421], [8.947, 4.352, 24.496], [3.743, 9.592, 22.534], [1.21, 2.595, 22.729], [2.631, 0.864, 20.815], [2.595, 7.869, 20.891], [2.572, 4.316, 20.942], [10.475, 5.899, 18.72], [1.283, 0.86, 18.838], [6.342, 4.367, 17.099], [10.242, 9.594, 24.126], [3.788, 6.131, 20.476], [0.892, 7.842, 24.546], [0.886, 0.847, 24.548], [4.992, 2.595, 24.125], [4.995, 4.542, 20.108], [0.89, 4.343, 24.547], [7.831, 4.27, 20.862], [3.699, 7.846, 24.489], [3.915, 9.614, 20.37], [10.241, 2.595, 24.123], [6.625, 8.061, 18.887], [7.894, 2.459, 18.888], [6.565, 0.823, 19.414], [6.466, 9.593, 22.727], [8.989, 6.097, 22.538], [0.075, 2.768, 18.808], [1.143, 6.471, 14.684], [8.286, 6.039, 16.407], [5.334, 9.809, 18.825], [9.618, 9.518, 16.321], [9.299, 2.478, 16.471], [4.26, 6.034, 16.704], [10.341, 0.85, 20.489], [0.403, 6.879, 10.001], [2.93, 2.94, 12.592], [3.637, 9.56, 16.452], [4.863, 2.35, 16.239]]}, "structure_after_r2SCAN": {"cell_angstrom": [10.5, 10.5, 30.0], "elements": "Si Si O O Si O O Si O Si Si Si O O O O Si Si O O O O Si O O O O O Si O Si O O O O O Si O Si O Si O O O O O O O O O Si O Si Si Si Si O Si O O O O O Si Si O O O O O O Si O O O O O O Hf O O O O O Hf O O Hf O Hf O O Hf O O O Hf Hf O Hf Hf O O Hf O O O O Hf Hf O Hf Hf Hf O O O O Hf O O O O O O O Hf O Hf Hf O O Hf O O O O Hf Hf Hf O Hf O O O Rb Rb O Rb Rb Rb O Rb O Rb Rb", "tags": "100111101110010111010010101001011010100111000111111010001110000100111010112212212112222221111121121222211212222121211112221111112122212121211122111111111111", "positions_angstrom": [[7.862, 2.008, 11.606], [10.06, 7.42, 6.548], [2.42, 7.739, 7.687], [3.362, 8.098, 10.044], [0.698, 9.451, 12.004], [0.601, 3.612, 9.552], [6.515, 5.74, 10.436], [6.4, 3.985, 7.095], [7.023, 3.228, 10.88], [1.676, 1.929, 12.107], [7.222, 0.447, 14.062], [7.18, 6.887, 6.242], [9.618, 8.591, 7.6], [5.726, 0.266, 13.353], [2.889, 2.609, 8.611], [0.845, 9.666, 10.355], [10.102, 3.427, 10.786], [7.474, 4.506, 9.977], [6.654, 5.325, 6.152], [0.543, 3.155, 12.086], [2.307, 5.9, 5.891], [6.117, 7.909, 5.511], [4.328, 3.434, 11.775], [0.992, 3.598, 7.085], [4.06, 4.114, 10.294], [8.722, 7.001, 5.682], [7.146, 7.113, 12.511], [6.251, 1.048, 8.658], [8.091, 9.01, 7.965], [1.862, 8.23, 12.236], [3.432, 8.661, 8.537], [2.154, 1.376, 10.642], [3.645, 9.86, 12.231], [0.709, 1.144, 8.532], [9.255, 2.073, 10.755], [4.889, 4.062, 7.664], [5.894, 6.212, 11.935], [2.571, 5.163, 8.365], [4.986, 8.916, 6.136], [7.895, 9.521, 13.593], [1.664, 0.283, 9.533], [9.24, 7.148, 14.174], [0.806, 8.001, 5.644], [0.138, 6.085, 7.309], [6.625, 2.439, 6.513], [7.899, 1.795, 13.184], [7.31, 0.619, 11.11], [5.196, 4.706, 12.458], [1.025, 0.472, 12.677], [9.051, 4.688, 10.53], [3.431, 8.337, 11.674], [2.778, 10.134, 8.529], [8.482, 8.073, 13.193], [1.266, 2.675, 8.42], [3.678, 4.028, 8.731], [6.469, 0.862, 7.034], [4.547, 7.202, 12.062], [4.948, 0.317, 11.974], [7.228, 0.771, 15.564], [7.447, 4.266, 8.294], [7.717, 10.283, 6.978], [4.834, 8.659, 7.743], [3.55, 8.438, 5.45], [6.619, -0.001, 9.848], [1.484, 5.181, 7.139], [7.299, 7.582, 7.728], [4.899, 1.906, 11.558], [7.706, 9.375, 9.45], [9.766, 8.718, 12.141], [5.354, 0.035, 6.109], [5.28, 9.984, 10.547], [2.321, 7.546, 6.072], [8.049, 9.504, 19.016], [7.718, 5.889, 19.134], [3.839, 4.136, 24.657], [6.285, 7.631, 24.705], [8.026, 0.626, 21.105], [6.604, 5.879, 22.893], [7.721, 0.631, 23.173], [2.76, 2.502, 18.996], [3.884, 5.876, 22.697], [2.748, 9.382, 19.031], [2.714, 5.785, 19.047], [9.138, 9.378, 22.696], [7.722, 4.13, 23.179], [9.092, 7.631, 24.654], [3.838, 0.632, 24.648], [2.473, 7.628, 23.175], [6.28, 0.626, 24.698], [1.36, 4.144, 19.507], [5.51, 2.174, 19.061], [10.499, 4.164, 20.953], [9.437, 9.336, 20.55], [10.479, 7.54, 20.615], [9.086, 0.633, 24.649], [5.143, 7.425, 20.2], [1.43, 7.631, 19.037], [10.386, 5.878, 24.282], [0.232, 9.349, 18.926], [2.473, 4.13, 23.179], [5.138, 9.377, 24.276], [6.603, 2.381, 22.891], [1.358, 9.379, 22.895], [6.791, 3.923, 19.13], [1.619, 7.577, 17.08], [6.284, 4.126, 24.708], [5.256, 0.616, 21.013], [9.132, 2.384, 22.697], [5.135, 5.877, 24.284], [2.47, 0.631, 23.177], [3.883, 2.387, 22.698], [9.248, 5.885, 20.529], [7.724, 7.628, 23.178], [4.058, 2.356, 20.531], [1.354, 5.878, 22.888], [1.332, 0.703, 17.091], [6.396, 7.541, 17.215], [7.98, 7.693, 20.994], [9.401, 2.377, 20.595], [9.09, 4.136, 24.654], [3.886, 9.376, 22.692], [1.353, 2.379, 22.887], [2.759, 0.664, 20.916], [2.72, 7.661, 21.009], [2.723, 4.094, 21.082], [10.598, 5.678, 18.853], [1.419, 0.65, 19.052], [6.503, 4.117, 17.227], [10.385, 9.378, 24.284], [3.918, 5.913, 20.648], [1.035, 7.627, 24.704], [1.029, 0.631, 24.706], [5.135, 2.379, 24.284], [5.135, 4.365, 20.211], [1.033, 4.127, 24.705], [7.971, 4.053, 20.98], [3.842, 7.63, 24.647], [4.052, 9.398, 20.536], [10.384, 2.38, 24.282], [6.771, 7.856, 19.063], [8.037, 2.228, 19.045], [6.696, 0.611, 19.612], [6.609, 9.378, 22.885], [9.132, 5.881, 22.696], [0.22, 2.543, 18.969], [1.111, 6.21, 15.07], [8.37, 5.887, 16.544], [5.475, 9.601, 18.998], [9.687, 9.36, 16.561], [9.336, 2.315, 16.692], [4.434, 5.83, 16.924], [10.502, 0.64, 20.653], [0.417, 6.804, 10.151], [2.941, 2.919, 12.588], [3.849, 9.301, 16.686], [4.732, 2.166, 16.606]]}, "run_times": ["melt and quench of 2 cells with the learned potential PET-MAD, 64 runs (156 atoms): 2,021 to 5,232 s each on 4 vCPUs (AMD EPYC, Intel Xeon).", "r²SCAN relaxation, 121 runs (156 atoms): 140 to 1,164 s each on 16 vCPUs (AMD EPYC, Intel Xeon).", "HSE06 single point, 4 runs (156 atoms): 389 to 1,005 s each on 16 vCPUs (AMD EPYC, Intel Xeon)."]}